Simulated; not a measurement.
{"material": "amorphous SiO₂/largely crystalline HfO₂ with an oxide layer of 75% V and 25% Ta", "family": "dipole layers between amorphous silica and largely crystalline hafnia", "design": {"dopant": "Ta", "codopant": "V", "share": 75}, "added_cations_1e14_per_cm2": {"Ta": 1.81, "V": 5.44}, "method": "Learned potentials made this structure. NEP89 quenched the two films, and PET-MAD relaxed them, and then, with every mass set to 25 u, melted the middle of the stack at 5000 K, held it at 3200 K for 4.5 ps, cooled it to 1400 K in 9 ps and then to 100 K, and relaxed it. r²SCAN at 500 eV (PAW, Γ point, dipole correction) then relaxed it for up to 12 steps, towards 0.12 eV/Å. Atoms tagged 0 stayed where the potentials put them, and those tagged 2 moved as one body. The undoped stacks' and crystalline oxides' values were calculated beforehand in the DFT code, with the same PAW files. A threshold shift is the vacuum step of a blank, which is the same stack with a layer of HfO₂, less this stack's.", "check_against_measurements": "This method missed its check: for six elements, differences between mean shifts were 0.32 V off, where 0.25 was allowed and predicting no change gives 0.44. That supports a large change's direction, and not its size. The other quantities are unchecked. No measured shift was compared for V.", "limits": "There is no silicon channel, gate metal or fixed charge, and the layer was put at the interface by hand. The potentials have no explicit long-range electrostatics. PET-MAD's energies favour large dipoles more than r²SCAN's do, so it probably exaggerates differences between layers. The slab's free faces can set its gap. The melt's height is fixed by an assumed volume for each oxide, which the added thickness mostly repeats.", "note": "This is one small glass. Its step scatters from glass to glass by 0.6 to 1.2 V, depending on the layer, so only the mean of many is a prediction. A state's shares are as the DFT code divides it among the atoms, and another division would give other shares.", "zero_of_the_shifts": "The blank only adds HfO₂ to HfO₂, which should shift nothing, yet its vacuum step lies 0.26 ± 0.05 V from that of the stack with no layer, for an unknown cause. So the zero of these shifts is unsure by about that much, and those from the blank were mostly more negative than the measured ones.", "threshold_shift_of_all_cells_V": {"mean": -0.383, "standard_error": 0.068, "cells": 124, "mean_from_the_stack_with_no_layer": -0.123}, "r2SCAN": {"vacuum_step_hafnia_less_silica_eV": -1.138, "slab_gap_eV": 1.906, "highest_filled_state_shares": {"Si": 0.0, "O": 0.94, "Hf": 0.05, "V": 0.0, "Ta": 0.0}, "lowest_empty_state_shares": {"Si": 0.0, "O": 0.28, "Hf": 0.04, "V": 0.68, "Ta": 0.01}, "threshold_shift_V": -0.39, "largest_force_left_eV_per_angstrom": 0.867, "dopants": {"Ta": {"effective_coordination_number": 5.71, "oxygen_bond_angstrom": 1.998, "share_of_its_oxygens_on_Si": 0.08, "share_of_its_oxygens_on_Hf": 0.77}, "V": {"effective_coordination_number": 3.72, "oxygen_bond_angstrom": 1.701, "share_of_its_oxygens_on_Si": 0.39, "share_of_its_oxygens_on_Hf": 0.35}}, "Si_O_Si_bridges": 41, "oxygens_on_one_Si": 14, "O_O_bonds": 0}, "structure_from_the_learned_potentials": {"cell_angstrom": [10.5, 10.5, 30.0], "elements": "Si O O O O O O O O O Si O Si O O Si Si Si O O O O Si O O O O O Si O O Si O O O Si Si O O O O O O O O Si O Si O O Si Si Si O Si Si Si Si O O Si O O Si O O O Si O O Si O O O Hf Hf Hf O O Hf Hf O O O O Hf O O O Hf O O Hf O O O Hf O O Hf Hf Hf O Hf O O O O Hf O Hf O O O Hf Hf O O O O Hf O Hf O Hf O O O O Hf O O O O O O O Hf O O O O Hf Hf V O O O O Ta O O V O O O O V O O V O V O O Ta O O V O O O", "tags": "1011111110001011000010010010010011111100010010001011111110001100110001112112111111112222111212121212212112212222211121222121221212221121112112221111111111111111111111111111", "positions_angstrom": [[9.308, 2.092, 11.318], [1.604, 3.578, 8.745], [8.999, 1.547, 9.838], [2.774, 1.834, 12.651], [0.144, 5.345, 10.561], [8.485, 9.626, 9.892], [6.387, 7.076, 13.924], [8.021, 3.023, 11.674], [2.553, 0.496, 9.884], [5.848, 6.997, 9.108], [1.526, 3.075, 7.212], [8.261, 9.441, 5.481], [10.036, 0.626, 14.063], [1.726, 1.472, 7.147], [8.277, 5.569, 11.782], [10.137, 8.602, 15.626], [8.939, 3.014, 6.127], [4.393, 4.19, 7.154], [9.164, 0.213, 7.604], [5.529, 4.785, 6.096], [4.716, 0.316, 11.54], [5.599, 0.946, 6.31], [9.341, 0.075, 5.986], [0.952, 1.339, 14.416], [7.541, 5.536, 7.665], [2.897, 3.779, 6.548], [5.706, 2.743, 14.282], [0.413, 10.182, 5.724], [8.28, 0.438, 8.924], [2.295, 6.807, 12.038], [4.138, 5.215, 8.387], [7.196, 8.347, 6.113], [2.39, 4.225, 11.104], [7.349, 8.608, 11.923], [2.424, 9.526, 12.214], [2.498, 1.742, 14.262], [3.079, 8.159, 11.588], [6.116, 4.627, 12.715], [1.435, 9.415, 7.964], [3.192, 10.084, 6.076], [8.231, 4.339, 5.424], [10.196, 9.511, 14.275], [5.116, 2.912, 7.85], [6.744, 0.899, 8.639], [8.371, 7.055, 9.818], [7.1, 5.345, 6.106], [7.702, 2.66, 7.151], [7.386, 6.855, 8.609], [3.632, 0.912, 18.837], [7.171, 6.848, 5.425], [1.037, 3.992, 10.268], [5.166, 5.608, 9.606], [7.196, 4.415, 11.555], [0.223, 2.839, 11.058], [2.915, 9.681, 8.97], [9.824, 6.059, 11.81], [8.532, 8.324, 10.833], [1.708, 10.411, 6.708], [7.702, 8.119, 7.643], [9.097, 1.572, 5.335], [5.063, 4.22, 13.871], [3.698, 4.844, 13.251], [4.488, 10.1, 8.305], [6.295, 1.896, 7.448], [3.08, 8.4, 9.959], [1.032, 7.799, 15.9], [5.653, 8.899, 6.131], [4.717, 10.113, 6.696], [10.487, 3.394, 6.638], [6.375, 4.597, 10.122], [3.136, 5.408, 11.869], [4.312, 5.91, 10.9], [4.657, 6.052, 24.664], [1.11, 6.081, 20.999], [3.42, 3.956, 16.637], [6.095, 9.555, 23.138], [10.169, 9.444, 19.164], [5.056, 4.785, 15.449], [3.785, 4.342, 18.886], [7.781, 0.854, 20.51], [2.448, 7.836, 20.503], [1.251, 4.526, 19.072], [6.345, 2.596, 20.985], [6.291, 7.753, 19.051], [2.215, 6.054, 24.613], [0.845, 2.554, 23.132], [9.907, 9.554, 24.664], [4.981, 0.805, 22.846], [2.33, 9.82, 17.002], [5.163, 2.638, 19.282], [1.077, 9.472, 20.907], [10.23, 7.804, 22.85], [5.177, 9.513, 19.241], [4.982, 7.803, 22.851], [8.888, 6.026, 20.929], [10.231, 4.305, 22.848], [10.212, 5.94, 19.372], [2.215, 2.554, 24.606], [3.78, 8.153, 15.663], [8.761, 4.302, 24.241], [6.098, 2.554, 23.143], [7.882, 4.192, 20.486], [9.907, 6.053, 24.664], [7.747, 7.771, 20.565], [6.309, 6.112, 21.02], [4.981, 4.302, 22.85], [2.256, 0.801, 22.651], [8.974, 4.592, 18.849], [0.846, 6.054, 23.138], [2.215, 9.557, 24.611], [3.509, 4.301, 24.239], [7.466, 2.556, 24.62], [7.509, 4.299, 22.657], [3.633, 2.618, 20.66], [5.123, 6.036, 19.425], [6.64, 3.322, 15.922], [7.508, 0.809, 22.657], [1.258, 2.629, 21.032], [7.508, 7.803, 22.656], [4.656, 9.553, 24.662], [3.509, 0.802, 24.236], [8.847, 2.472, 20.658], [6.095, 6.052, 23.14], [3.796, 7.758, 18.707], [3.51, 7.802, 24.24], [7.466, 9.557, 24.611], [6.338, 9.464, 20.968], [2.259, 4.305, 22.652], [8.88, 9.545, 20.746], [8.76, 7.803, 24.24], [9.909, 2.552, 24.661], [10.23, 0.803, 22.846], [3.565, 6.033, 20.722], [5.029, 2.865, 17.185], [4.656, 2.551, 24.665], [6.162, 0.81, 19.192], [8.036, 4.628, 15.25], [2.384, 0.916, 20.644], [7.466, 6.055, 24.613], [9.0, 1.098, 15.199], [9.166, 7.693, 19.009], [2.258, 7.803, 22.656], [0.846, 9.554, 23.136], [8.761, 0.803, 24.241], [8.439, 0.526, 16.865], [5.003, 9.991, 17.073], [10.256, 5.648, 13.339], [1.087, 0.65, 19.009], [8.868, 0.44, 18.695], [2.488, 7.654, 17.06], [5.736, 9.617, 14.389], [9.977, 9.577, 16.938], [4.444, 9.743, 15.54], [9.823, 7.71, 11.64], [3.436, 0.549, 14.899], [9.083, 7.375, 15.383], [2.127, 2.356, 17.126], [9.437, 5.653, 14.979], [3.621, 9.565, 20.578], [0.024, 5.152, 16.016], [3.149, 0.516, 11.567], [2.786, 5.866, 16.879], [2.272, 0.818, 17.766], [6.304, 4.375, 19.086], [9.558, 1.025, 12.54], [2.387, 4.287, 20.468], [4.565, 8.108, 12.246], [7.404, 9.871, 16.619], [6.064, 8.371, 13.102], [2.898, 3.144, 14.907], [1.249, 7.766, 18.755], [7.567, 2.035, 17.078]]}, "structure_after_r2SCAN": {"cell_angstrom": [10.5, 10.5, 30.0], "elements": "Si O O O O O O O O O Si O Si O O Si Si Si O O O O Si O O O O O Si O O Si O O O Si Si O O O O O O O O Si O Si O O Si Si Si O Si Si Si Si O O Si O O Si O O O Si O O Si O O O Hf Hf Hf O O Hf Hf O O O O Hf O O O Hf O O Hf O O O Hf O O Hf Hf Hf O Hf O O O O Hf O Hf O O O Hf Hf O O O O Hf O Hf O Hf O O O O Hf O O O O O O O Hf O O O O Hf Hf V O O O O Ta O O V O O O O V O O V O V O O Ta O O V O O O", "tags": "1011111110001011000010010010010011111100010010001011111110001100110001112112111111112222111212121212212112212222211121222121221212221121112112221111111111111111111111111111", "positions_angstrom": [[9.23, 2.196, 11.206], [1.604, 3.578, 8.745], [8.973, 1.632, 9.735], [3.42, 1.876, 12.459], [0.262, 5.425, 10.584], [8.535, 9.661, 9.911], [6.324, 7.187, 14.03], [7.95, 3.102, 11.591], [2.602, 0.5, 9.857], [5.848, 6.997, 9.108], [1.526, 3.075, 7.212], [8.261, 9.441, 5.481], [10.162, 0.801, 13.788], [1.726, 1.472, 7.147], [8.405, 5.597, 11.754], [10.064, 8.755, 15.259], [8.939, 3.014, 6.127], [4.393, 4.19, 7.154], [9.164, 0.213, 7.604], [5.529, 4.785, 6.096], [4.95, 0.104, 11.16], [5.599, 0.946, 6.31], [9.341, 0.075, 5.986], [1.172, 1.352, 13.664], [7.541, 5.536, 7.665], [2.897, 3.779, 6.548], [5.894, 3.133, 14.4], [0.413, 10.182, 5.724], [8.28, 0.438, 8.924], [2.288, 6.852, 12.026], [4.138, 5.215, 8.387], [7.196, 8.347, 6.113], [2.373, 4.187, 11.227], [7.431, 8.543, 11.918], [2.688, 9.574, 12.21], [2.677, 1.842, 13.912], [3.143, 8.146, 11.538], [6.19, 4.897, 12.683], [1.435, 9.415, 7.964], [3.192, 10.084, 6.076], [8.231, 4.339, 5.424], [10.134, 9.687, 13.952], [5.116, 2.912, 7.85], [6.744, 0.899, 8.639], [8.402, 7.069, 9.79], [7.1, 5.345, 6.106], [7.702, 2.66, 7.151], [7.386, 6.855, 8.609], [3.419, 0.926, 18.397], [7.171, 6.848, 5.425], [1.073, 4.022, 10.277], [5.159, 5.62, 9.592], [7.228, 4.538, 11.529], [0.163, 2.916, 11.015], [2.91, 9.672, 8.942], [9.934, 6.113, 11.839], [8.599, 8.327, 10.806], [1.708, 10.411, 6.708], [7.702, 8.119, 7.643], [9.097, 1.572, 5.335], [5.21, 4.538, 13.918], [3.812, 5.072, 13.276], [4.488, 10.1, 8.305], [6.295, 1.896, 7.448], [3.046, 8.382, 9.917], [0.926, 7.879, 15.39], [5.653, 8.899, 6.131], [4.717, 10.113, 6.696], [10.487, 3.394, 6.638], [6.396, 4.665, 10.107], [3.128, 5.439, 11.89], [4.227, 5.885, 10.824], [4.428, 6.02, 24.198], [0.897, 6.036, 20.48], [3.241, 3.969, 16.333], [5.867, 9.523, 22.672], [9.984, 9.407, 18.752], [4.984, 5.069, 15.513], [3.547, 4.308, 18.531], [7.59, 0.818, 20.063], [2.228, 7.784, 20.049], [1.004, 4.407, 18.608], [6.108, 2.676, 20.516], [6.107, 7.709, 18.639], [1.987, 6.022, 24.147], [0.617, 2.522, 22.666], [9.679, 9.522, 24.198], [4.752, 0.773, 22.38], [2.286, 9.8, 16.595], [4.882, 2.557, 18.891], [0.855, 9.45, 20.462], [10.001, 7.772, 22.384], [4.984, 9.46, 18.87], [4.754, 7.771, 22.385], [8.696, 5.953, 20.371], [10.003, 4.273, 22.382], [9.976, 5.824, 18.692], [1.987, 2.523, 24.14], [3.676, 8.179, 15.267], [8.533, 4.271, 23.775], [5.87, 2.522, 22.676], [7.622, 4.186, 19.997], [9.679, 6.022, 24.198], [7.585, 7.709, 20.102], [6.117, 5.97, 20.524], [4.753, 4.271, 22.384], [2.028, 0.77, 22.184], [8.641, 4.525, 18.278], [0.618, 6.023, 22.672], [1.987, 9.526, 24.145], [3.28, 4.27, 23.772], [7.238, 2.525, 24.154], [7.281, 4.268, 22.191], [3.385, 2.576, 20.277], [4.894, 6.021, 18.965], [6.581, 3.705, 16.196], [7.28, 0.778, 22.191], [1.007, 2.594, 20.57], [7.28, 7.772, 22.19], [4.428, 9.521, 24.196], [3.281, 0.77, 23.77], [8.6, 2.478, 20.2], [5.867, 6.021, 22.674], [3.622, 7.723, 18.289], [3.282, 7.77, 23.774], [7.237, 9.526, 24.145], [6.139, 9.417, 20.541], [2.03, 4.274, 22.186], [8.667, 9.494, 20.316], [8.532, 7.772, 23.774], [9.681, 2.521, 24.195], [10.001, 0.772, 22.38], [3.367, 6.023, 20.288], [4.778, 2.778, 16.847], [4.428, 2.52, 24.198], [5.936, 0.782, 18.826], [7.997, 4.937, 15.185], [2.144, 0.879, 20.187], [7.238, 6.023, 24.147], [9.511, 1.43, 15.123], [8.977, 7.668, 18.528], [2.03, 7.772, 22.19], [0.618, 9.522, 22.67], [8.533, 0.772, 23.775], [8.494, 0.729, 16.443], [5.068, 9.857, 16.768], [10.289, 5.745, 13.419], [0.886, 0.622, 18.531], [8.658, 0.392, 18.286], [2.322, 7.674, 16.627], [5.559, 9.766, 14.031], [9.948, 9.653, 16.601], [4.361, 9.768, 15.279], [9.914, 7.75, 11.595], [3.454, 0.743, 14.862], [8.903, 7.612, 15.057], [1.885, 2.369, 16.692], [9.362, 5.915, 15.0], [3.385, 9.542, 20.135], [-0.272, 5.688, 16.38], [3.45, 0.481, 11.42], [2.538, 5.874, 16.496], [2.077, 0.827, 17.305], [6.086, 4.351, 18.392], [9.39, 1.123, 12.406], [2.123, 4.26, 20.039], [4.667, 7.978, 12.087], [7.534, 10.182, 15.804], [6.08, 8.367, 13.015], [2.788, 3.288, 14.559], [1.079, 7.808, 18.283], [7.547, 2.159, 16.792]]}, "run_times": ["melt and quench of 2 cells with the learned potential PET-MAD, 64 runs (172 atoms): 4,335 to 5,712 s each on 4 vCPUs (AMD EPYC).", "r²SCAN relaxation, 128 runs (172 atoms): 114 to 1,247 s each on 16 vCPUs (AMD EPYC, Intel Xeon).", "HSE06 single point, 4 runs (172 atoms): 740 to 2,369 s each on 16 vCPUs (AMD EPYC, Intel Xeon)."]}